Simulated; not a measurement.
{"material": "amorphous Ba₀.₆Sc₀.₄O₁.₂ on GaN", "family": "amorphous insulators on GaN and silicon carbide", "design": {"channel": "GaN", "host": "Ba", "guest": "Sc", "share": 0.4, "nitrogen": 0}, "what": "band alignment of amorphous Ba₀.₆Sc₀.₄O₁.₂ on GaN(0001)", "method": "The line-up is the mean of 10 stacks in r²SCAN, and the insulator's edges are the median of 6 vibrating cells in dielectric-dependent PBE0. All were quenched with the learned potential PET-MAD. The channel's edges are HSE06's, with spin–orbit coupling. The code is our DFT code, but for the channel's lattice and spin–orbit shift and the permittivity, which are VASP's. The interfaces are abrupt, with no interlayer. A stack has a gap if r²SCAN gives it over 0.3 eV at its one k-point. The others are averaged in, and the barriers are unsound if they are the majority. The optical permittivity is from r²SCAN in VASP.", "check_against_measurements": {"summary": "Barriers for holes were compared with 18 photoemission values from three groups, mostly of simple oxides on GaN. A change of insulator within one group's values was 0.63 eV off, against 1.03 eV for predicting no change, but among the metal oxides alone it was hardly better than predicting no change. Barriers for electrons failed the same check (1.6 eV off, no better than no change), and oxynitrides, the interface's own dipole and the other properties are unchecked.", "properties": {"barrier for holes": {"bar": "missed, with an error in a change of 0.63 eV, where 0.5 was allowed and predicting no change gives 1.03", "least_change_taken_as_resolved": "0.65 eV"}}, "failed": {"barrier for electrons": "an error in a change of 1.63 eV, against a bar of 0.50 and 1.60 for predicting no change"}}, "known_limit": "Against 12 measured cases on GaN and SiC, ten of this method's conduction edges were within about 0.8 eV, as often high as low. MgO's was about 3 eV too low, and that of an oxide of Al and Ti 1.5 eV too high. So a change in the barrier for electrons between insulators was no better than predicting none.", "caveats": ["By our own rule, a cell is partly crystallised if its cations' strongest Bragg peak is over half a perfect crystal's. Glassy ones have 0.15 to 0.4 of it, and some lie between.", "The hybrid's gaps of these glasses can miss those of real films by about 2 eV either way. Silica's is 9.9 eV against a measured 8.9 (Afanas'ev and Stesmans, 2000), and MgO's barriers on GaN are 2.3 eV for holes and 0.1 for electrons, against a measured 1.2 and 2.8 (Supardan and colleagues, 2019)."], "percent_of_stacks_with_a_gap": 100.0, "channel_gap_ev": 3.154, "values": {"electron_barrier_ev": 1.424, "hole_barrier_ev": 0.196, "insulator_gap_ev": 4.775}, "standard_errors_of_sampling": {"electron_barrier_ev": 0.228, "hole_barrier_ev": 0.122, "insulator_gap_ev": 0.194}, "partly_crystallised_but_counted_with_the_rest": {"stacks": "0 of 10", "cells_of_the_glass": "0 of 6"}, "definitions": "The barrier for holes is the channel's valence edge less the insulator's, and that for electrons is the insulator's conduction edge less the channel's. By our own rule, the glass's valence edge passes over one filled level for every 20 anions, which in oxides usually puts it 0.2 to 0.7 eV under the highest, and with nitrogen can put it further. Its conduction edge passes over up to as many empty levels that are spread over fewer than ten atoms.", "run_times": ["r²SCAN and HSE06 on the channel's crystal in our DFT code (4 atoms): 11 s on 16 vCPUs (Intel Xeon).", "melt, quench and vibrations of the glass with PET-MAD, 6 runs (99 atoms): 2,919 to 3,101 s each on 4 vCPUs (AMD EPYC).", "r²SCAN relaxation of the glass in our DFT code, 6 runs (99 atoms): 276 to 1,023 s each on 16 vCPUs (AMD EPYC, Intel Xeon).", "levels of the glass in our DFT code, once with HSE06 and twice with dielectric-dependent PBE0, 6 runs (99 atoms): 337 to 772 s each on 16 vCPUs (AMD EPYC, Intel Xeon).", "melt and quench of the insulator on the channel with PET-MAD, 10 runs (276 atoms): 1,122 to 2,822 s each on 16 vCPUs (AMD EPYC).", "r²SCAN relaxation of the stack in our DFT code, 10 runs (366 atoms): 577 to 1,699 s each on 16 vCPUs (AMD EPYC, Intel Xeon)."]}